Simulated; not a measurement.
{"formula": "TlH2Br3", "space_group": "C2/c", "property": "effective masses", "method": {"name": "r²SCAN+rVV10 without spin–orbit coupling or phonons, as the bare bands' conductivity masses, averaged over each edge's carriers at 300 K", "program": "The DFT code and BoltzTraP2 26.3.1", "known_error": "Without spin–orbit coupling, masses in compounds of Tl, Pb, Bi, Po or At can be far off, and in our tests on two lead chalcogenides were about four times the measured ones or more."}, "notes": ["A carrier's mass is the harmonic mean over directions.", "The distance to the next band is the least at one k-point, among the states within 0.1 eV of the edge.", "Spin–orbit coupling on its heavy atoms can change the masses markedly.", "Coordinates of k are in the reciprocal axes of the conventional cell.", "The remaining notes are on the crystal's structure and ground state.", "Without spin–orbit coupling, the gap in r²SCAN+rVV10 of a halide of Tl or Pb is typically about 10% too narrow.", "With spin–orbit coupling a gap in r²SCAN+rVV10 is usually too narrow, so it needn't be nearer the real one than the gap without."], "caution": "Some of these results are doubtful; see the notes after them.", "structure": {"cell": {"a": 11.077, "b": 8.351, "c": 7.578, "beta": 123.63}, "sites": [["Tl", "4e", 0, 0.1667, 0.25], ["H", "8f", 0.1296, 0.3901, 0.7732], ["Br", "4e", 0, 0.7805, 0.25], ["Br", "8f", 0.2156, 0.4751, 0.2543]], "relaxed_in": "r²SCAN+rVV10", "starting_structure": "a calculated one from the Alexandria database"}, "values": {"electron_mass_mₑ": 0.72, "electron_masses_by_direction_mₑ": {"at 11° from [10−1]": 0.51, "along b": 0.76, "at 15° from [101]": 1.1}, "electron_density_of_states_mass_mₑ": 1.0, "effective_density_of_conduction_states_at_300_K_per_cm3": 2.6e+19, "conduction_bottom_at": "zone-boundary point k = (1, 0, 0)", "distance_to_the_next_conduction_band_eV": 0.52, "hole_mass_mₑ": 2.5, "hole_masses_by_direction_mₑ": {"at 4° from the normal to the ab plane": 1.9, "along b": 2.2, "at 4° from a": 4.7}, "hole_density_of_states_mass_mₑ": 3.2, "effective_density_of_valence_states_at_300_K_per_cm3": 1.4e+20, "valence_top_at": "Γ", "distance_to_the_next_valence_band_eV": 0.02}, "ground_state": {"method": "r²SCAN+rVV10", "program": "dft", "energy_above_hull_meV_per_atom": 21, "magnetic_order": "none"}, "notes_on_the_results": {"notes": ["With spin–orbit coupling the valence top is at a point near k = (0.25, 0, −0.12), so the holes' masses may differ from these.", "The remaining notes are on the crystal's structure and ground state.", "The crystal's relaxation moved far from the starting structure."]}, "run_times": {"this_property": ["r²SCAN+rVV10 single point with band energies, 5 runs (12 atoms, 36 k-points): from 7 s (bands at 55 k-points) to 11 s (bands at 320 k-points) on 16 vCPUs (AMD EPYC), summing to 43 s.", "r²SCAN+rVV10 single point with band energies (12 atoms, 36 k-points, bands at 25 k-points): 7 s on 4 vCPUs (AMD EPYC).", "BoltzTraP2, band interpolation and Boltzmann transport (12 atoms, 9 bands, 603 irreducible k-points): 25 s on 4 vCPUs (AMD EPYC).", "Together these used 14 vCPU-minutes."]}}